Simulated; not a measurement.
{"formula": "BaCuTaS4", "space_group": "P2_1/m", "property": "Bader charges", "method": {"name": "r²SCAN+rVV10, with Bader's analysis of the density", "program": "our DFT code", "known_error": "In our tests on over 100 crystals, our DFT code's and VASP's mean charges of an element differed by 0.01 e in the median, and by about 0.3 e at most, in perchlorates, where our DFT code's match a calculation with all the electrons."}, "notes": ["Sites are numbered by element in the order of the structure's list, and are given only where an element's atoms differ by 0.05 e or more.", "A Bader charge is not an oxidation state: in a salt it's usually smaller, and in an alloy it also counts how the atoms share the space.", "Our own script averages the atoms' charges, and gives any maximum of the density on a bond between two like atoms of a non-metal or metalloid to those atoms.", "The values leave out spin–orbit coupling.", "The remaining notes are on the crystal's structure and ground state.", "r²SCAN+rVV10 puts Cu's and Ag's filled d levels too high, so such a compound's gap is typically 0.6 to 1.1 eV too narrow, and can close."], "values": {"mean_charges_e": {"Ba": 1.57, "Cu": 0.45, "Ta": 1.98, "S": -1.0}, "charges_of_unlike_sites_e": {"S1": -0.92, "S2": -1.13, "S3": -0.98}, "mean_basin_volumes_Å3": {"Ba": 27.9, "Cu": 13.3, "Ta": 13.9, "S": 29.0}}, "structure": {"cell": {"a": 5.49, "b": 7.136, "c": 9.16, "beta": 107.48}, "sites": [["Ba", "2e", 0.1905, 0.25, 0.355], ["Cu", "2e", 0.6507, 0.25, 0.7896], ["Ta", "2e", 0.1531, 0.25, 0.7921], ["S", "2e", 0.0059, 0.25, 0.9964], ["S", "2e", 0.7979, 0.25, 0.5767], ["S", "4f", 0.3885, 0.5074, 0.7795]], "relaxed_in": "r²SCAN+rVV10", "starting_structure": "a calculated one from the Alexandria database"}, "ground_state": {"method": "r²SCAN+rVV10", "program": "our DFT code", "energy_above_hull_meV_per_atom": 68, "magnetic_order": "none"}, "run_times": {"this_property": ["Our DFT code, r²SCAN+rVV10 single point with Bader charges (14 atoms, 120 k-points): 15 s on 16 vCPUs (AMD EPYC)."]}}